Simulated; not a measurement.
{"formula": "MgZn2In", "space_group": "P4/mmm", "property": "orbital make-up of the electronic states", "method": {"name": "r²SCAN, with Löwdin's projections of the states", "program": "our DFT code", "known_error": "In our tests on 61 crystals, our DFT code and VASP agreed within 0.05 eV on a centre and 1 point on a share nine times in ten, but another choice of orbitals often changes a share by 10 to 60% of itself, and typically moves a centre by 0.1 eV, or by 0.3 for an early metal's d and 0.7 for a metal's p."}, "notes": ["Our DFT code projects the states on free atoms' orbitals, made orthogonal by Löwdin's method, and our own script averages over energy, so counts and shares are approximate.", "A shell's centre is the mean energy of the middle 80% of its filled states, over all its element's atoms, and its marks are the means around their 10% and 90% points. Its count includes its share of the bonds, so a formally empty shell has one too.", "In our tests against measurement (in arXiv:1505.05245 and arXiv:2007.11150), r²SCAN put the d states of Zn and Cd 1.6 to 3.2 eV too high.", "Energies are from the Fermi level, and states are counted down to −17 eV. A shell may have gaps between its marks, so its centre is a mean and needn't be a level. Weight in a distant band can pull a mark far out, and the centre too.", "Densities of states are of both spins, and are converged to about 5%, except beside narrow peaks and in dips. Those at the Fermi level are averaged over about 0.1 eV, so beside a steep edge they take in its tail.", "These states are calculated without spin–orbit coupling, which would split In 5p."], "caution": "Some of these results are doubtful; see the notes after them.", "values": {"filled_shells": {"Zn 3d": {"electrons_per_atom": 10.0, "centre_eV": -7.69, "lower_mark_eV": -7.9, "upper_mark_eV": -7.4}, "In 5s": {"electrons_per_atom": 1.7, "centre_eV": -5.84, "lower_mark_eV": -9.0, "upper_mark_eV": -1.8}, "In 5p": {"electrons_per_atom": 3.3, "centre_eV": -3.39, "lower_mark_eV": -7.4, "upper_mark_eV": -0.7}}, "states_at_the_fermi_level_per_eV_per_atom": 0.3, "mean_states_per_eV_per_atom_in_ranges_from_the_fermi_level": {"−1.5 to 0 eV": 0.32, "−0.3 to 0 eV": 0.29, "0 to 0.3 eV": 0.3, "0 to 1.5 eV": 0.32}, "shares_at_the_fermi_level_percent": {"In 5p": 38, "In 5s": 5, "Zn 3d": 1, "the rest": 55}, "states_at_the_fermi_level_per_eV_per_atom_of_its_element": {"Zn 3d": 0.008, "In 5s": 0.065, "In 5p": 0.45}}, "structure": {"cell": {"a": 4.229, "c": 4.104}, "sites": [["Mg", "1a", 0, 0, 0], ["Zn", "2e", 0, 0.5, 0.5], ["In", "1c", 0.5, 0.5, 0]], "relaxed_in": "r²SCAN", "starting_structure": "a calculated one from the Alexandria database"}, "ground_state": {"method": "r²SCAN", "program": "our DFT code", "energy_above_hull_meV_per_atom": 115, "magnetic_order": "none"}, "notes_on_the_results": {"notes": ["Within 1.5 eV of the Fermi level the density of states, per eV and atom and averaged over about 0.1 eV, is highest (0.34) at +1.20 eV. Within 1.5 eV of the Fermi level it is lowest (0.29) at −0.05 eV.", "The rest of the states lies in shells that aren't named, such as most elements' outer s, or in no orbital, as between the atoms. At the Fermi level it is so large that the named shells are a poor description. Most metals' empty p shells aren't projected on, so their neighbours' counts and shares take in part of that weight.", "The remaining notes are on the crystal's structure and ground state.", "The crystal's relaxation began in space group Pmmm with 4 atoms in the primitive cell, and ended within 0.03 Å of the higher symmetry of space group P4/mmm."]}, "run_times": {"this_property": ["Our DFT code, r²SCAN single point with density of states (4 atoms, 9×9×9 k-mesh, 16×16×16 k-mesh for the density of states): 25 s on 4 vCPUs (Intel Xeon)."]}}